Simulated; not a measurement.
{"subject": "Diffusion of one Cr adatom on TiN(111), with a full layer of O in the places of the next N", "series": ["Adatoms on TiN(111), with a full layer of O in the places of the next N, in which the adatom changes"], "substrate": "The cell has Ti₄₈N₃₆O₂₄ and one adatom, in 10.35 × 10.35 Å at 120°, and is 24.7 Å high. The slab was cut from the bulk crystal, with 7 atomic layers, of which 4 are Ti. The lowest 3 are held at the bulk's places. A held layer of O covers its back. Its lattice constants are r²SCAN+rVV10's. The full, ordered layer is an idealised ending. The clean slab was relaxed in each semilocal method, also from one random shake, which found nothing lower by over 0.02 eV.", "method": {"r²SCAN+rVV10": "Plane-wave PAW in the DFT code, with a cutoff of 570 eV (the middle of a smooth one), 3 × 3 k-points centred on Γ, Gaussian smearing of 0.15 eV extrapolated to zero, and a dipole correction. Spin is collinear, with a free moment. Each site and saddle is converged to 0.03 eV/Å on DFT's own forces, and each saddle's DFT curvature along its path is negative or nearly zero, unless a doubt says otherwise. Forces had an SCF tolerance of 1e-6 eV an atom, which is looser than the default. Each energy had the default, and the program's search for lower electronic states.", "rev-vdW-DF2": "Converged in the same way in the same cell, with a cutoff of 510 eV. Its points began at r²SCAN+rVV10's, and it had no search of its own for other sites or paths.", "RPBE": "Converged in the same way in the same cell, with a cutoff of 510 eV. Its points began at r²SCAN+rVV10's, and it had no search of its own for other sites or paths.", "search": "The learned potential PET-MAD-S v1.6.0 and then PET-OMat-S v1.0.0, corrected to this case's 31 r²SCAN+rVV10 points, proposed the structures. From 6 unlike places it found 2 sites and traced 2 paths between sites. Exchange with the surface's atoms isn't covered. Every energy here is DFT's, but which sites a saddle joins, and the stability of each point in other directions, rest on that corrected potential.", "left_out": "The energies have no zero-point or thermal part, and no spin–orbit coupling. The cell is neutral, and the surface has no defects but those named."}, "known_errors": ["Against 87 measured barriers on flat faces, mostly of metals, r²SCAN+rVV10's median error is 26% (0.08 eV), more often too high than too low, which misses our mark of 20%. Between cases that share an adatom or a substrate and differ by over 0.1 eV, it has the right order in 169 of 186 pairs, with a mean error of 47% of the mean difference. The measurements have errors too, and those of different laboratories sometimes differ severalfold. Only 9 of them aren't on metals (Ge(001), Si(001), TiO2(110), graphene), and there the median error is 31% (0.09 eV), or 26% in PBEsol.", "Against 26 measured adsorption energies of metal atoms, nearly all on metals, r²SCAN+rVV10's median error is 26% (0.53 eV; always guessing the measured median gives 15%), and it binds too strongly in 21. That misses our mark of 10%.", "A harder search from other starts, begun on another potential, was made for 19 random cases of this sort (4 slower ones, on the less symmetric faces above all, had not ended, and may do worse). It changed 1 of 18 barriers by over 0.03 eV (+0.12 eV), and 3 more had a value in only one of the searches. Rearranged structures are only met by chance, and it met one over 0.1 eV below the usual search's lowest in 4 of those cases. In one its lowest site was 0.1 eV (3%) lower.", "Thicker or wider slabs of this sort weren't tried with an adatom."], "meanings": "An adsorption energy is from the clean slab and the free atom, and is negative where the atom binds. A barrier for hopping is the highest saddle on the lowest route that was found from the adatom's lowest site to a copy of it, less that site's energy. A structure counts as rearranged, and not as a site, if an atom of the slab has left its place, or if the adatom lies over 2 Å below where it would touch the slab from above (by covalent radii).", "energies_eV": {"barrier for hopping, in the easiest direction": {"r²SCAN+rVV10": 0.171, "rev-vdW-DF2": 0.258, "RPBE": 0.142}, "adsorption energy": {"r²SCAN+rVV10": -2.281, "rev-vdW-DF2": -2.546, "RPBE": -1.821}}, "agreement_between_methods": ["The barrier for hopping spans 0.116 eV among these 3 methods, or 61% of their mean size.", "The adsorption energy spans 0.725 eV among these 3 methods, or 33% of their mean size.", "They agree on the sign of each energy that more than one of them gives."], "rates_per_second": {"about": "At 25, 100, 250 and 400 °C, for crossing one copy of that saddle from the site that its barrier counts from, by transition-state theory with no tunnelling or recrossing. Every method takes r²SCAN+rVV10's prefactors, which treat the adatom alone, on a held slab, as a quantum harmonic oscillator. The prefactors haven't been checked against measurements, and an error of 0.1 eV in a barrier changes a rate 49-fold at 25 °C and 5.6-fold at 400 °C.", "hopping, in the easiest direction": {"prefactor": "2.1e12, 2.1e12, 2.1e12, 2.1e12 (from vibrations of 3.5, 3.7 and 4.9 THz at the site, and 4.9 and 6.2 THz across the saddle)", "note": "The barrier is under 3 kT from 400 °C in r²SCAN+rVV10 and RPBE. The motion is then no longer by separate hops, and the rate is only a scale.", "r²SCAN+rVV10": "2.6e9, 1.0e10, 4.7e10, 1.1e11", "rev-vdW-DF2": "8.9e7, 6.8e8, 6.8e9, 2.4e10", "RPBE": "8.2e9, 2.5e10, 8.9e10, 1.8e11", "fastest_over_slowest": "91, 37, 13, 7.4"}}, "routes_in_r²SCAN+rVV10": {"barrier for hopping, in the easiest direction": "Routes of this height span the whole plane. On the corrected potential one of them has 2 moves, of 1.7 and 1.7 Å, and advances by (2.6, -1.5) Å."}, "sites_and_saddles_in_r²SCAN+rVV10": {"lowest site": {"nearest_neighbours_A": "1 O at 2.05, 1 O at 2.06, 1 O at 2.07, 2 Ti at 2.89, 1 Ti at 2.90", "height_over_the_clean_slab's_outermost_atom_A": 1.27, "most_displaced_atom_of_the_slab": "O, by 0.11 Å", "adatom's_Bader_charge_e": 1.16, "adatom's_Hirshfeld_moment_muB": 4.14, "cell's_moment_muB": 4.06, "change_in_the_work_function_eV": -1.24, "atoms_around_the_adatom_A": "Cr 0.00 0.00 0.00; O -1.69 -0.01 -1.16; O 0.86 1.47 -1.16; O 0.86 -1.48 -1.16; Ti -0.87 1.52 -2.29; Ti -0.87 -1.53 -2.29; Ti 1.77 0.00 -2.29; N 0.01 0.00 -3.45; O -1.72 2.98 -1.26; O -1.72 -2.99 -1.26; O 3.46 0.00 -1.26; Ti -3.41 0.00 -2.18; Ti 1.72 2.96 -2.18; Ti 1.72 -2.97 -2.18"}, "saddle of the hop": {"energy_over_the_lowest_site_eV": 0.171, "nearest_neighbours_A": "2 O at 2.01, 1 O at 2.68, 1 Ti at 2.68", "height_over_the_clean_slab's_outermost_atom_A": 1.48, "most_displaced_atom_of_the_slab": "Ti, by 0.21 Å", "adatom's_Bader_charge_e": 1.11, "adatom's_Hirshfeld_moment_muB": 4.32, "cell's_moment_muB": 4.52, "change_in_the_work_function_eV": -1.52, "adatom's_rough_share_of_the_motion_along_the_path": 0.96, "atoms_around_the_adatom_A": "Cr 0.00 0.00 0.00; O -1.12 -0.96 -1.37; O 1.40 0.49 -1.37; O -1.13 1.96 -1.44; Ti -0.30 0.53 -2.61; O 1.42 -2.46 -1.45; Ti -0.30 -2.50 -2.43; Ti 2.31 -0.99 -2.43; N 0.58 -1.00 -3.67; Ti -2.87 -1.00 -2.40; Ti 2.30 1.99 -2.40; O -3.72 0.51 -1.46; O 1.42 3.48 -1.45"}, "other site 1": {"energy_over_the_lowest_site_eV": 0.137, "nearest_neighbours_A": "2 O at 2.11, 1 O at 2.12, 1 Ti at 2.57", "height_over_the_clean_slab's_outermost_atom_A": 1.4, "most_displaced_atom_of_the_slab": "Ti, by 0.24 Å", "adatom's_Bader_charge_e": 1.15, "adatom's_Hirshfeld_moment_muB": 4.26, "cell's_moment_muB": 4.46, "change_in_the_work_function_eV": -1.49, "atoms_around_the_adatom_A": "Cr 0.00 0.00 0.00; O 1.66 0.00 -1.30; O -0.83 1.44 -1.30; O -0.83 -1.44 -1.31; Ti 0.00 0.00 -2.57; O 1.71 2.96 -1.38; O 1.71 -2.97 -1.38; O -3.43 0.00 -1.38; Ti -0.02 2.98 -2.32; Ti 2.59 1.48 -2.32; Ti 2.59 -1.48 -2.32; Ti -2.58 1.51 -2.32; Ti -0.02 -2.99 -2.32; Ti -2.58 -1.51 -2.32; N 0.87 1.51 -3.60; N 0.87 -1.52 -3.60; N -1.75 0.00 -3.60"}}, "clean_surface": {"work_function_eV": {"r²SCAN+rVV10": 5.64, "rev-vdW-DF2": 5.91, "RPBE": 5.61}, "top_layer's_d_band_centre_from_the_Fermi_level_eV": {"r²SCAN+rVV10": {"Ti": 0.68}}}, "free_atom": {"moment_muB": {"r²SCAN+rVV10": 6.0, "rev-vdW-DF2": 6.0, "RPBE": 6.0}}, "run_times": ["r²SCAN+rVV10 relaxation of a clean slab (108 atoms): 578 s on 16 vCPUs (AMD EPYC).", "search for sites and paths on the learned potential PET-MAD-S v1.6.0 (109 atoms): 183 s on 8 vCPUs (AMD EPYC).", "r²SCAN+rVV10 single points that steer the search in the DFT code, 5 runs (109 atoms): 13 to 27 s each on one H100.", "search for sites and paths on the learned potential PET-MAD-S v1.6.0, corrected to the DFT points so far (109 atoms): 319 s on 8 vCPUs (AMD EPYC).", "search for sites and paths on the learned potential PET-OMat-S v1.0.0, corrected to the DFT points so far, 4 runs (109 atoms): 131 to 190 s each on 8 vCPUs (AMD EPYC, Intel Xeon).", "r²SCAN+rVV10 points that settle a minimum, and its search for lower states, in the DFT code, 3 runs (109 atoms): 47 to 89 s each on one H100.", "r²SCAN+rVV10 points that settle a saddle, and its search for lower states, in the DFT code (109 atoms): 229 s on one H100.", "r²SCAN+rVV10 single point of a clean slab, with the search for lower states, in the DFT code (108 atoms): 621 s on 16 vCPUs (AMD EPYC).", "r²SCAN+rVV10 states of a free atom in the DFT code (1 atoms): 37 s on 8 vCPUs (AMD EPYC).", "r²SCAN+rVV10 single points for the adatom's vibrations in the DFT code, 2 runs (109 atoms): 46 to 48 s each on one H100.", "rev-vdW-DF2 relaxation of a clean slab, 2 runs (108 atoms): 31 to 286 s each on 16 vCPUs (AMD EPYC).", "rev-vdW-DF2 single point of a clean slab, with the search for lower states, in the DFT code (108 atoms): 261 s on 16 vCPUs (AMD EPYC).", "rev-vdW-DF2 states of a free atom in the DFT code (1 atoms): 26 s on 8 vCPUs (AMD EPYC).", "rev-vdW-DF2 points that settle a minimum, and its search for lower states, in the DFT code, 2 runs (109 atoms): 41 to 53 s each on one H100.", "rev-vdW-DF2 points that settle a saddle, and its search for lower states, in the DFT code (109 atoms): 46 s on one H100.", "RPBE relaxation of a clean slab, 2 runs (108 atoms): 24 to 261 s each on 16 vCPUs (AMD EPYC).", "RPBE single point of a clean slab, with the search for lower states, in the DFT code (108 atoms): 226 s on 16 vCPUs (AMD EPYC).", "RPBE states of a free atom in the DFT code (1 atoms): 25 s on 8 vCPUs (AMD EPYC 9755).", "RPBE points that settle a minimum, and its search for lower states, in the DFT code, 2 runs (109 atoms): 35 to 36 s each on one H100.", "RPBE points that settle a saddle, and its search for lower states, in the DFT code (109 atoms): 45 s on one H100."]}